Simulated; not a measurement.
{"step": "Ti(N(CH3)2)3(Cp)* + H* → Ti(N(CH3)2)2(Cp)* + HN(CH3)2*", "abbreviations": {"Cp": "cyclopentadienyl, C5H5"}, "face": "TiSi(210)", "about": "Part of a network of reactions for the thermal atomic layer deposition of TiSi on itself. The slab was cut from the crystal at rev-vdW-DF2's lattice (a = 6.520, b = 3.632, c = 4.994 Å), and is 8.2 Å thick, with its lowest 56% of atoms held and Si outermost. In rev-vdW-DF2 it had the lowest surface energy of 38 endings of 9 low-index faces that aren't polar, each in its smallest cell, at chemical potentials midway between those of the film's equilibria with its two neighbouring solids. In rev-vdW-DF2's tests of this slab with Cl, CO and an adatom, a finer k-mesh than the energies' moved an energy of adsorption by up to 0.005 eV (0.3%), a wider cell (where the site was the same) by 0.006 eV (0.4%), and more held layers by 0.03 eV (1.6%), where the percentages are of those energies' mean size.", "method": "Plane-wave PAW DFT in our DFT code. rev-vdW-DF2 made the structures and vibrations, from starts that learned potentials proposed, and r²SCAN+rVV10, optB88-vdW and RPBE are single points on those structures. optB88-vdW is close kin to rev-vdW-DF2, so their agreement shows little, and RPBE has no dispersion, so it binds large fragments too weakly. A star marks what is adsorbed. Each fragment is alone in its cell on a clean face, where a film that grows is crowded and rough. Energies are electronic, with no zero-point energy unless they say so. The slab is Ti64Si64, with its lowest 72 atoms held, in a cell of 1.95 nm² by 30 Å, with a dipole correction. Its k-mesh is 2×2 shifted for structures and 2×2 shifted for energies, which are extrapolated from a Gaussian smearing of 0.2 eV. Each energy had a search for lower electronic states. rev-vdW-DF2's also tested for a magnet, and the other methods have spin only where it found one. Wavenumbers are with the slab held still, so by the reduced mass the stretch of a bond to one of its atoms is too low, by up to about half where that atom is much the lighter. Reactants and products are each at their lowest found, and apart, from runs that aren't among those timed here. For a metal complex that any cycle doses, a whole silane, H2, O2, O3 and N2O, that is only among the forms in which it lands from the gas. Atoms count as bonded within 1.22 times the sum of their covalent radii plus 0.1 Å, and hollows of different stacking aren't told apart.", "search": "The learned potential PET-MAD began 18 scans and 40 guesses with the bonds half made, and refined the lowest. Another learned potential climbed from 32 copies of the lowest tops. DFT tried 1 of the lowest paths, and a lower one may exist. Moves between sites and conformers are taken to be faster than the step. One calculator jumped between all these structures, which is the likely cause of any warning on its trajectory's energy.", "known_errors": ["Against 15 barriers of small molecules on Ru, Rh, Ir and NiAl, derived from measurements (three are those of functionals that match molecular beams, one of them RPBE), the mean absolute error was 0.41 eV (46% of the mean size) in rev-vdW-DF2, 0.50 (55%) in r²SCAN+rVV10, 0.35 (39%) in optB88-vdW and 0.16 (18%) in RPBE. On average rev-vdW-DF2 put the 7 from the gas 0.56 eV (77%) too low, the 5 splittings on the surface 0.29 eV (31%) too low and the 3 recombinations 0.28 eV (22%) too high. In rev-vdW-DF2, 29 differences between them of over 0.2 eV (0.87 on average) were 58% off, and 86% had the right sign. So rev-vdW-DF2 missed our pass mark (0.2 eV and 25%, with differences under 50% off and 85% right in sign). RPBE met it. Trends between faces are barely tested. No measured case had a halogen, a precursor or a large ligand, or was on Mo or a silicide.", "In all 26 whole reactions that were checked against tabulated enthalpies (of metal halides, carbonyls and RuO₄), all four methods put the way from the gaseous precursor to the film too far uphill, by a mean 1.6 to 1.9 eV a molecule (47% to 57% of the mean size). Their spread doesn't show this error, and how it's shared among the steps is unknown.", "A random 162 steps were searched again on PET-MAD alone, about three times as hard and from another seed. In rev-vdW-DF2 its top was over 0.1 eV lower (about 14% of a typical barrier) in 24, and that much higher in 11. Only 10 of the lower ones were converged saddles that lead to the products, and those were at most 0.5 eV lower.", "As a test of the program alone, VASP made r²SCAN+rVV10 single points on the same structures for 1099 steps of smaller fragments without spin. Its barriers differed from our DFT code's by a mean 0.004 eV (0.6% of their mean size), and by at most 0.03."], "outcome": "On the lowest proposed path DFT couldn't converge this step's saddle, so the barrier is only an estimate, which may be too high or too low. The top is no stationary point: DFT relaxed it with its reacting coordinates held where PET-MAD's path was highest, and with springs on any other bond within the adsorbate that was about to part. ", "reaction_energy_eV": {"rev-vdW-DF2": -1.78, "r²SCAN+rVV10": -1.87, "optB88-vdW": -1.67, "RPBE": -0.98, "range": "0.89 eV, 57% of their mean size (0.20 eV without RPBE)", "signs": "agree"}, "in_rev-vdW-DF2": {"apart": {"Ti(N(CH3)2)3(Cp)*": "H to 1 Ti", "H*": "H to 1 Si and 2 Ti", "Ti(N(CH3)2)2(Cp)*": "Ti to 2 Si and 2 Ti; N to 1 Ti (×2)", "HN(CH3)2*": "N to 1 Ti"}, "at_the_top": {"bonds_to_the_slab_Å": {"Ti1–Ti(s)": [3.24, 3.31], "N15–Ti(s)": [2.2], "C29–Ti(s)": [2.39], "C31–Ti(s)": [2.41], "C33–Ti(s)": [2.38], "C35–Ti(s)": [2.37], "C37–Ti(s)": [2.33]}, "own_bonds_Å": {"Ti1–N6": 1.94, "C2–N6": 1.46, "N6–C7": 1.45, "Ti1–N15": 2.12, "C11–N15": 1.48, "N15–C16": 1.48, "Ti1–N24": 2.08, "C20–N24": 1.46, "N24–C25": 1.46, "C29–C31": 1.41, "C31–C33": 1.42, "Ti1–C35": 2.25, "C33–C35": 1.45, "Ti1–H36": 1.92, "C35–H36": 1.27, "C29–C37": 1.43, "C35–C37": 1.45}, "bader_charge_e": -0.75, "bader_charges_e": {"Ti1": 1.74, "C2": 0.32, "N6": -1.07, "C7": 0.35, "C11": 0.28, "N15": -1.17, "C16": 0.28, "C20": 0.3, "N24": -1.06, "C25": 0.3, "C29": -0.14, "C31": -0.13, "C33": -0.16, "C35": -0.36, "C37": -0.19}, "work_function_eV": {"clean": 4.58, "with_it": 3.73}, "d_band_centre_of_the_bonded_atoms_when_clean_eV": 1.03, "largest_move_of_a_slab_atom_Å": 0.61}}, "notes": ["Ti(N(CH3)2)3(Cp)* is taken as it lands from the gas, with no full bond from its Ti to the slab. A form with one may be much lower, and may be the one in which it lands on another face.", "Whatever has over nine atoms other than H is in a wider cell than the rest. Each energy is taken against its own cell's clean slab.", "Past the top further bonds part, to give TiH(cyclo[CCHCHCHCH])(N(CH3)2)2* + HN(CH3)2*, so the path doesn't end at the equation's products, and any backward rate follows only from detailed balance."], "run_times": ["a search for a fragment's poses with the learned potential PET-MAD (166 atoms): 2,695 s on 16 vCPUs (Intel Xeon).", "a search for a step's saddles with the learned potential PET-MAD (167 atoms): 4,278 s on 16 vCPUs (Intel Xeon).", "rev-vdW-DF2 search for a saddle and its ends in our DFT code, with the learned potential PET-MAD choosing the steps (167 atoms): 7,404 s on 16 vCPUs (AMD EPYC).", "rev-vdW-DF2 relaxation of a slab in our DFT code (128 atoms): 98 s on 16 vCPUs (AMD EPYC).", "rev-vdW-DF2 single point on a slab in our DFT code, with a search for lower electronic states, 3 runs (128 to 167 atoms): 55 to 821 s each on 16 vCPUs (AMD EPYC).", "r²SCAN+rVV10 single point on a slab in our DFT code, with a search for lower electronic states, 2 runs (128 to 167 atoms): 468 to 596 s each on 16 vCPUs (Intel Xeon).", "optB88-vdW single point on a slab in our DFT code, with a search for lower electronic states, 2 runs (128 to 167 atoms): 70 to 166 s each on 16 vCPUs (AMD EPYC, Intel Xeon).", "RPBE single point on a slab in our DFT code, with a search for lower electronic states, 2 runs (128 to 167 atoms): 220 to 221 s each on 16 vCPUs (Intel Xeon).", "searches for saddles and their ends with a learned potential, and not DFT (167 atoms): 22 s on one shared H100.", "rev-vdW-DF2 force constants of an adsorbate by finite differences in our DFT code, 7 runs (167 atoms): 1,251 to 7,980 s each on 16 vCPUs (AMD EPYC, Intel Xeon)."]}